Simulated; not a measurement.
{"formula": "BaMgIn2Ga", "space_group": "I-4m2", "property": "optical response and colour of a metal", "method": {"name": "r²SCAN", "program": "dft", "known_error": "In our tests on 21 metals, its reflectance near 633 nm missed the measured one by 4 percentage points in the median, but by 19 to 28 in copper, TiN and AuAl₂, and in an earlier test by 38 in VN."}, "notes": ["The spectrum is that of independent particles, without local fields or spin–orbit coupling. The free electrons' damping isn't calculated, but taken as 0.1 eV. The transitions between bands are smeared by 0.1 eV, and their lifetimes, which would smooth peaks and dips, are left out.", "A reflectance is a flat surface's at normal incidence, and the colour is that of its mirror reflection in daylight. They and ε are means over polarisations. The film is free-standing and has that mean ε, and the sunlight is AM1.5G. The sphere is far smaller than the wavelength, and a value for a range is a mean over photon energy. The dip is the lowest clear local minimum from 390 to 750 nm, and its place is only rough.", "The lowest plasmon is taken as the first energy at which ε₁ rises through zero with an ε₂ under 2, or under 5 if that zero is sharp. The strongest peak of energy loss can lie far higher. Over 8 eV ε₁ often grazes zero, so the plasmon can be many eV wide, and another zero could have counted. Its energy hasn't been tested against measurement."], "structure": {"cell": {"a": 4.745, "c": 12.355}, "sites": [["Ba", "2a", 0, 0, 0], ["Mg", "2c", 0, 0.5, 0.25], ["In", "4e", 0, 0, 0.3823], ["Ga", "2d", 0, 0.5, 0.75]], "relaxed_in": "r²SCAN", "starting_structure": "a calculated one from the Alexandria database"}, "values": {"unscreened_plasma_energy_of_free_electrons_eV": 3.9, "least_unscreened_plasma_energy_over_polarisations_eV": 2.72, "polarisation_of_plasmon_and_onset": "across c", "lowest_plasmon_eV": 10.82, "interband_onset_eV": null, "reflectance_percent": {"450 nm": 58, "550 nm": 59, "633 nm": 61, "650 nm": 60}, "permittivity_at_633_nm": {"ε1": -3.0, "ε2": 29}, "dip_in_reflectance": {"wavelength_nm": 510, "reflectance_percent": 57}, "interband_ε2": {"0.5 eV": 38, "0.75 eV": 33, "1 eV": 26, "1.25 eV": 24, "1.5 eV": 26, "2 eV": 28, "3 eV": 15, "5 eV": 4.3}, "plasmonic_quality_−ε1/ε2_at_633_nm": 0.1, "colour_CIELAB": {"L*": 82, "a*": 2, "b*": 1, "C*": 3}, "sunlight_absorbed_by_an_opaque_piece_percent": 41, "daylight_through_a_10_nm_film_percent": 20, "width_of_hyperbolic_range_eV": 0.0, "absorption_of_a_small_sphere_in_water_um2_per_um3": {"400 to 700 nm": 14, "700 to 1350 nm": 5.1}, "mean_interband_ε2_from_800_to_2500_nm": 28}, "ground_state": {"method": "r²SCAN", "program": "dft", "energy_above_hull_meV_per_atom": 56, "magnetic_order": "none"}, "notes_on_the_results": {"notes": ["The free electrons' plasma energy is 3.90 eV (4.4 across c and 2.7 along c). The plasmon is given for light polarised across c, where the crystal conducts best. That polarisation's ε₁ first rises through zero at 1.06 eV, but with an ε₂ of 19 that is too damped to count as a plasmon. The lowest zero that is sharp, or has little loss, is the plasmon at 10.82 eV.", "Up to 8 eV, the mean ε₂ of the transitions between bands has local peaks of 41 at 0.4 eV and 29 at 1.8 eV. For light polarised across c, the ε₂ of the transitions between bands is already over 1 at 0.3 eV, the lowest energy that is looked at, so no onset is given. A clear window, in which it stays under 1 just above the plasmon, is looked for only where the plasmon lies under 5 eV.", "The absorption of a small sphere of it in water has no strong, clear peak between 0.5 and 5 eV, but rises to 106 μm² per μm³ by 5 eV. The sphere's plasmon needs ε₁ near −3.5 and a small ε₂.", "From 0.32 eV to 1.06 eV, ε₁ is negative for one polarisation and positive for another, and that is the widest of several such stretches. But to count as hyperbolic it has to be larger in size than ε₂ in both, and no such range is 0.05 eV wide. Within that stretch it comes nearest at 0.64 eV, where ε is −30 + 34i across c and 29 + 46i along c."]}, "run_times": {"this_property": ["r²SCAN single point with independent-particle optics (5 atoms, 512 k-points, 74 bands, k·p interpolation between the k-points): 55 s on 4 vCPUs (AMD EPYC)."]}}